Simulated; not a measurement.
{"formula": "Rb4ThMo4O16", "space_group": "C2/c", "property": "point defect", "of": {"defect": "O vacancy", "site": ["O", "8f", 0.1834, 0.2852, 0.0804]}, "method": {"name": "DD-RSH-CAM supercell at one k-point, with the atoms held where r²SCAN left them after a search in PBEsol, and corrected for its size, with a higher spin's energy counted from its closed shell's by a second code", "program": "VASP 6.6.1, with our DFT code for the band gap and the permittivities, our DFT code for the energy of a higher spin against its closed shell, and pydefect 0.10.1 for the correction", "known_error": "Seven anion vacancies' levels were 0.2 eV from measured ones on average. None of those checks against measurement had a state whose energy was counted from its closed shell's by a second code, as one is here."}, "notes": ["The remaining notes are on the crystal's structure and ground state.", "In a wide-gap oxide of Ti, V, Nb, Ta, Mo or W, the gap in r²SCAN is typically 0 to 15% below the measured edge of absorption, by our tests."], "caution": "Some of these results are doubtful; see the notes after them.", "structure": {"cell": {"a": 26.921, "b": 6.39, "c": 11.408, "beta": 114.05}, "sites": [["Rb", "8f", 0.1106, 0.2483, 0.2058], ["Rb", "8f", 0.2253, 0.2523, 0.6494], ["Th", "4e", 0, 0.7475, 0.25], ["Mo", "8f", 0.0509, 0.2453, 0.474], ["Mo", "8f", 0.1637, 0.2176, 0.9182], ["O", "8f", 0.0027, 0.0535, 0.381], ["O", "8f", 0.0318, 0.362, 0.5919], ["O", "8f", 0.0554, 0.4408, 0.3678], ["O", "8f", 0.0911, 0.1583, 0.8393], ["O", "8f", 0.114, 0.1328, 0.5546], ["O", "8f", 0.1806, 0.4221, 0.8389], ["O", "8f", 0.1834, 0.2852, 0.0804], ["O", "8f", 0.1976, 0.01, 0.4051]], "relaxed_in": "r²SCAN", "starting_structure": "a measured one from the Crystallography Open Database"}, "values": {"host_band_gap_eV": 7.25, "stable_charges": [2, 1, 0], "further_charges_may_be_stable": true, "transition_levels": [{"charges": "+2/+1", "above_valence_band_eV": 4.22, "below_conduction_band_eV": 3.03}, {"charges": "+1/0", "above_valence_band_eV": 5.01, "below_conduction_band_eV": 2.23}]}, "ground_state": {"method": "r²SCAN", "program": "our DFT code", "energy_above_hull_meV_per_atom": 0, "magnetic_order": "none"}, "notes_on_the_results": {"notes": ["Charges from +2 to 0 were calculated, in a supercell of 100 atoms whose images lie 12.8 Å apart. There, at one mean-value k-point, away from Γ, VASP relaxed eight defect structures with PBEsol, and then, with r²SCAN, the best at each charge that the defect held. A relaxation stops, often at its first step in the second functional, once it is predicted to gain under 4 meV more in the first or 8 meV in the second, and that gain is counted. One that runs out of steps may have up to 50 meV left. The size correction (after Kumagai and Oba) uses a static permittivity of 7.3 to 10.3 by axis. Of three sites it is on the one that is lowest at a charge of +2, by 0.32 and 0.36 eV in PBEsol. Its other charges were started only there, and on another site its levels may differ. Of the eight sites that O has, only three were calculated.", "VASP then ran DD-RSH-CAM on three of the defect's structures and on the perfect cell, with the atoms held. Those are the states that were stable in r²SCAN or might become so, and the hybrid hasn't tested any other charge. The valence-band top is the perfect cell's highest level, moved by r²SCAN's step from its k-point to the true top, and the gap of 7.2 eV is DD-RSH-CAM's by our DFT code. These values leave out spin–orbit coupling, which hardly changes the ground state's gap. DD-RSH-CAM's share of exact exchange falls from 100% at short range to 33% at long range, which is the inverse of the crystal's electronic permittivity, and is half way between at 0.4 Å. Where a band edge is made of d levels whose shell isn't full, DD-RSH-CAM's gap can be far too wide: by 1 to 3 eV in the monoxides from MnO to NiO (Liu et al., 2020, J. Phys.: Condens. Matter 32, 015502). In our tests it is 0.7 eV too wide in TiO₂, whose shell is empty, and in LiCoO₂, whose cobalt has no moment, it is 6.5 eV where HSE06 gives 4.2. Where a band edge is made of f levels, DD-RSH-CAM's gap can be far too wide. In our tests of CeO₂ and ThO₂, whose f shells are empty, it is 5.0 and 7.3 eV, where HSE06 gives 3.6 and 6.1.", "As the Fermi level rises through the gap, the defect's charge goes from +2 to +1, then 0. (+2/+1) lies 4.22 eV above the valence-band top and 3.03 eV below the conduction-band bottom. (+1/0) lies 5.01 eV above the valence-band top and 2.23 eV below the conduction-band bottom. No negative state was found to be stable in the gap.", "At a charge of +2, one O atom nearby moves 2.7 Å, into the empty site (so that the vacancy is then on that atom's site), and then has 1 Mo at 1.72 Å. At a charge of +1, with one unpaired electron and 83% of the atoms' spin on one Mo, one O atom nearby moves 2.9 Å, into the empty site (so that the vacancy is then on that atom's site), and then has 1 Mo at 1.74 Å. At a charge of 0, with two unpaired electrons and 82% of the atoms' spin on two Mo, one O atom nearby moves 2.9 Å, into the empty site (so that the vacancy is then on that atom's site), and then has 1 Mo at 1.75 Å.", "Where a closed shell's last filled and first empty orbitals lay close in energy and were at least partly localised, our DFT code relaxed it in r²SCAN both without spin and as a triplet. For the charge of 0, where they lay 0.61 eV apart, the triplet was then relaxed in VASP too, and there it lies 0.12 eV lower than the closed shell, and so takes its place. So the spin at 0 is unsure in r²SCAN. Our DFT code then ran DD-RSH-CAM on both spins, each held at its own structure in r²SCAN. The higher spin's energy is VASP's for the closed shell plus our DFT code's difference, and its atoms' spins are our DFT code's, by Hirshfeld's partition. In DD-RSH-CAM the triplet at 0 is 0.71 eV lower than the closed shell, and takes its place. No state with opposed spins and no net moment was sought.", "At a charge of 0, DD-RSH-CAM leaves a force of 2.2 eV/Å, net of any in the perfect cell, on an atom, so that state might gain up to some tenths of an eV by relaxing.", "No run was made at a negative charge, since the search stops where PBEsol shows no level of the defect's own for more electrons, so such a state isn't ruled out.", "Each charge's spin was chosen at a k-point that splits degenerate levels, and in PBEsol unless another came close there or a triplet was run as above, so a higher one may be the true one. At a charge of +2, +1 and 0 the vacancy has moved from the site that is named to a neighbouring one, which may be of another kind. Only the nearest neighbours are listed, so longer bonds may be left out."]}, "run_times": {"this_property": ["Our DFT code, r²SCAN DFPT permittivity and Born charges with their ground state (50 atoms, 15 k-points, further k-points of its own for the field's response): 79 s on 16 vCPUs (Intel Xeon).", "Our DFT code, RPA@r²SCAN dielectric matrix at one q-point with its ground state (50 atoms, 3 k-points, 3,738 empty bands, 100 eV screening cutoff): 7.9 min on 16 vCPUs (AMD EPYC).", "Our DFT code, DD-RSH-CAM single point (50 atoms, 9 k-points): 4.9 min on 32 vCPUs (Intel Xeon).", "Our DFT code, DD-RSH-CAM's screened stand-in single point with band energies (50 atoms, 9 k-points, bands at 4 k-points): 8.1 min on 32 vCPUs (Intel Xeon).", "Our DFT code, r²SCAN single point (50 atoms, 15 k-points): 12 s on 16 vCPUs (AMD EPYC).", "Our DFT code, HSE06 single point with band energies (50 atoms, 9 k-points, bands at 4 k-points): 6.1 min on 32 vCPUs (AMD EPYC).", "Our DFT code, r²SCAN single point with band energies (50 atoms, 36 k-points, bands at 4 k-points): 22 s on 16 vCPUs (AMD EPYC).", "Our DFT code, r²SCAN DFPT Γ-point phonons, permittivity and Born charges with their ground state (50 atoms, 15 k-points, further k-points of its own for the field's response): 4.4 min on 16 vCPUs (AMD EPYC).", "pydefect, finite-size charge corrections, 10 runs: 2 to 3 s each on 4 vCPUs, summing to 25 s.", "Our DFT code, r²SCAN relaxation of a supercell's atoms, to compare its spins (99 atoms, 1 k-point, 2 steps): 2.2 min on 4 vCPUs (Intel Xeon).", "Our DFT code, r²SCAN relaxation of a supercell's atoms, to compare its spins (99 atoms, 1 k-point, spin-polarised, 7 steps): 4.0 min on 16 vCPUs (Intel Xeon).", "Our DFT code, DD-RSH-CAM single point of a supercell, to compare its spins, 2 runs (99 atoms, 1 k-point): 12 min and 68 min (spin-polarised) on 4 vCPUs (Intel Xeon).", "Its runs, timed or not, include those on the perfect crystal, and the semilocal search for the defect's structures."]}}